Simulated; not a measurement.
{"formula": "Mg5Au4Zn2", "space_group": "C2/m", "property": "Bader charges", "method": {"name": "r²SCAN, with Bader's analysis of the density", "program": "our DFT code", "known_error": "In our tests on over 100 crystals, our DFT code's and VASP's mean charges of an element differed by 0.01 e in the median, and by about 0.3 e at most, in perchlorates, where our DFT code's match a calculation with all the electrons."}, "notes": ["Sites are numbered by element in the order of the structure's list, and are given only where an element's atoms differ by 0.05 e or more.", "A Bader charge is not an oxidation state: in a salt it's usually smaller, and in an alloy it also counts how the atoms share the space.", "Our own script averages the atoms' charges, and gives any maximum of the density on a bond between two like atoms of a non-metal or metalloid to those atoms.", "Electrons between the atoms, as in an electride, count as an atom's unless the density has a maximum there.", "The values leave out spin–orbit coupling."], "values": {"mean_charges_e": {"Mg": 1.56, "Au": -1.87, "Zn": -0.16}, "charges_of_unlike_sites_e": {"Au1": -2.06, "Au2": -1.69}, "mean_basin_volumes_Å3": {"Mg": 6.2, "Au": 31.2, "Zn": 17.9}}, "structure": {"cell": {"a": 10.29, "b": 4.756, "c": 7.846, "beta": 90.65}, "sites": [["Mg", "2a", 0, 0, 0], ["Mg", "4i", 0.2958, 0, 0.0929], ["Mg", "4i", 0.3527, 0, 0.4652], ["Au", "4i", 0.1704, 0, 0.7245], ["Au", "4i", 0.4466, 0, 0.8025], ["Zn", "4i", 0.0763, 0, 0.3625]], "relaxed_in": "r²SCAN", "starting_structure": "a calculated one from the Alexandria database"}, "ground_state": {"method": "r²SCAN", "program": "our DFT code", "energy_above_hull_meV_per_atom": 89, "magnetic_order": "none"}, "run_times": {"this_property": ["Our DFT code, r²SCAN single point with Bader charges (11 atoms, 480 k-points): 21 s on 16 vCPUs (Intel Xeon)."]}}